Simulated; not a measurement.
{"formula": "La2RhPd", "space_group": "P2_1/m", "property": "electric field gradients and quadrupole couplings", "method": {"name": "r²SCAN", "program": "our DFT code", "known_error": "In our tests on 74 crystals, 83 quadrupole couplings of various elements lay typically 10% from the measured ones, and within 25% four times in five, though small ones can be far off."}, "notes": ["The gradients are for atoms at rest. Vzz is the tensor's principal value of largest size. A coupling is the size of eQVzz/h, for the isotope's tabulated quadrupole moment Q (Stone, IAEA, INDC(NDS)-0833, 2021). A site's number counts its element's sites in the structure's order.", "The gradient at Pd is what is left of large parts that cancel. In our repeats of gradients over 0.3 × 10²¹ V/m² that passed our other checks, our DFT code's and VASP's sizes differed by over a quarter at 3 of 36 sites of Pd and 12 of 55 of Pt."], "caution": "Some of these results are doubtful; see the notes after them.", "values": {"sites": {"La1": {"Vzz_1e21_V_per_m2": -1.71, "asymmetry": 0.91, "Vzz_axis": "at 53° to its shortest bond (to Rh)", "isotope": "139La", "quadrupole_coupling_size_MHz": 8.53, "highest_NQR_line_MHz": 1.67}, "La2": {"Vzz_1e21_V_per_m2": -2.09, "asymmetry": 0.5, "Vzz_axis": "at 59° to its shortest bond (to Rh)", "isotope": "139La", "quadrupole_coupling_size_MHz": 10.4, "highest_NQR_line_MHz": 2.17}, "Rh": {"Vzz_1e21_V_per_m2": -6.34, "asymmetry": 0.47}, "Pd": {"Vzz_1e21_V_per_m2": 6.52, "asymmetry": 0.18, "isotope": "105Pd", "quadrupole_coupling_size_MHz": 104, "highest_NQR_line_MHz": 31.0}}}, "structure": {"cell": {"a": 6.057, "b": 4.309, "c": 8.018, "beta": 109.47}, "sites": [["La", "2e", 0.2262, 0.25, 0.4398], ["La", "2e", 0.2289, 0.25, 0.9236], ["Rh", "2e", 0.689, 0.25, 0.2928], ["Pd", "2e", 0.6723, 0.25, 0.7943]], "relaxed_in": "r²SCAN", "starting_structure": "a calculated one from the Open Quantum Materials Database"}, "ground_state": {"method": "r²SCAN", "program": "our DFT code", "energy_above_hull_meV_per_atom": 5, "magnetic_order": "none"}, "notes_on_the_results": {"notes": ["At Rh and Pd, a coarser mesh of k-points may change the gradient by up to a quarter, or by 0.04 × 10²¹ V/m² where it is small.", "Where the asymmetry is near 1, Vzz's sign and axis say little.", "The remaining notes are on the crystal's structure and ground state.", "The crystal lies 5 meV per atom above another structure of this formula, one built by analogy with a form of Hf₂RhPd, in space group C2/m."]}, "run_times": {"this_property": ["Our DFT code, r²SCAN single point with electric field gradients, 2 runs (8 atoms): 30 s (972 k-points) and 35 s (1,960 k-points) on 16 vCPUs (AMD EPYC)."]}}